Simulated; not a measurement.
{"formula": "Ho2HfS5", "space_group": "Pnma", "property": "Bader charges", "method": {"name": "r²SCAN, with Bader's analysis of the density", "program": "our DFT code", "known_error": "In our tests on ten compounds of lanthanides with 4f in the core, our DFT code's charge on the lanthanide was 0.03 to 0.08 e higher than VASP's, and no other element's differed by more."}, "notes": ["Sites are numbered by element in the order of the structure's list, and are given only where an element's atoms differ by 0.05 e or more.", "A Bader charge is not an oxidation state: in a salt it's usually smaller, and in an alloy it also counts how the atoms share the space.", "Our own script averages the atoms' charges, and gives any maximum of the density on a bond between two like atoms of a non-metal or metalloid to those atoms.", "The values leave out spin–orbit coupling.", "The remaining notes are on the crystal's structure and ground state.", "Ho is calculated as trivalent, with its 4f electrons held in the core, so their moment and levels are left out. Its PAW file is pslibrary's, regenerated with an added f projector that was set by agreement with VASP.", "The gap in r²SCAN is typically 20 to 30% too narrow, by our tests.", "The ground state's values with spin–orbit coupling are our DFT code's without it, plus the changes that VASP finds in r²SCAN, since our DFT code can't add it with our PAW files that hold 4f electrons in the core."], "structure": {"cell": {"a": 11.51, "b": 7.686, "c": 7.224}, "sites": [["Ho", "8d", 0.179, 0.0028, 0.0204], ["Hf", "4c", 0.4949, 0.25, 0.0754], ["S", "4c", 0.2076, 0.25, 0.3092], ["S", "4c", 0.319, 0.25, 0.8311], ["S", "4c", 0.4968, 0.25, 0.448], ["S", "8d", 0.0947, 0.0359, 0.6601]], "relaxed_in": "r²SCAN", "starting_structure": "a calculated one from the Materials Project"}, "values": {"mean_charges_e": {"Ho": 1.97, "Hf": 2.25, "S": -1.24}, "charges_of_unlike_sites_e": {"S1": -1.28, "S2": -1.28, "S3": -1.26, "S4": -1.19}, "mean_basin_volumes_Å3": {"Ho": 14.9, "Hf": 12.1, "S": 23.6}}, "ground_state": {"method": "r²SCAN", "program": "our DFT code", "energy_above_hull_meV_per_atom": 15, "magnetic_order_without_4f_moments": "none"}, "run_times": {"this_property": ["Our DFT code, r²SCAN single point with Bader charges (32 atoms, 72 k-points): 26 s on 16 vCPUs (AMD EPYC)."]}}